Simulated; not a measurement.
{"formula": "La2Ni3AuGa4", "space_group": "P-4m2", "property": "relaxed structure and formation energy", "method": {"name": "r²SCAN", "program": "dft", "known_error": "On alloys and other crystals with few anions or none in our tests, it missed measured formation enthalpies by 0.05 eV per atom and volumes by 1.5% on average. Its competing phases and elements may have used any of our builds. Put on one zero, their energies agreed within 0.13 meV per atom in nine of ten, but about one magnetic run in fifty ended in another state."}, "notes": ["A learned potential took the relaxation's first steps, and DFT finished it. No distortion of lower symmetry was looked for, except any that an order of spins or orbitals brings, so the crystal may be unstable against one.", "The values with spin–orbit coupling rest on a further run, with no atom moved. All the others leave it out.", "The hull is built from a list of measured and predicted phases of these elements, in the same method. Most of those were relaxed by a learned potential and then loosely by DFT, which in a few left the potential's cell as it was.", "In our tests the cohesive energies of 22 transition metals missed by 0.4 eV per atom on average, and a compound carries its elements' errors in proportion.", "The states at the Fermi level are averaged over about 0.1 eV.", "A label such as Ni1 counts that element's sites, in the structure's order.", "The formation energy is relative to double hcp La, ferromagnetic fcc Ni, fcc Au and α-Ga.", "Our list of phases has no other structure of this formula, so none was compared."], "structure": {"cell": {"a": 4.259, "c": 10.036}, "sites": [["La", "2g", 0, 0.5, 0.2572], ["Ni", "1a", 0, 0, 0], ["Ni", "2g", 0, 0.5, 0.6228], ["Au", "1b", 0.5, 0.5, 0], ["Ga", "1c", 0.5, 0.5, 0.5], ["Ga", "1d", 0, 0, 0.5], ["Ga", "2g", 0, 0.5, 0.8617]], "relaxed_in": "r²SCAN", "before_relaxation": {"source": "a calculated one from the Alexandria database", "space_group": "P-4m2", "cell": {"a": 4.225, "c": 10.398}, "sites": [["La", "2g", 0, 0.5, 0.262], ["Ni", "1a", 0, 0, 0], ["Ni", "2g", 0, 0.5, 0.626], ["Au", "1b", 0.5, 0.5, 0], ["Ga", "1c", 0.5, 0.5, 0.5], ["Ga", "1d", 0, 0, 0.5], ["Ga", "2g", 0, 0.5, 0.8593]]}}, "values": {"formation_energy_eV_per_atom": -0.593, "energy_above_hull_meV_per_atom": 59, "cohesive_energy_eV_per_atom": 4.25, "band_gap_eV": 0.0, "states_at_fermi_level_per_eV_per_atom": 0.72, "unenhanced_sommerfeld_coefficient_mJ_per_K2_per_mol_of_atoms": 1.7, "density_g_per_cm3": 8.48, "volume_Å3_per_atom": 18.2, "magnetic_order": "none", "formation_energy_with_spin_orbit_eV_per_atom": -0.602, "band_gap_with_spin_orbit_eV": 0.0, "states_at_fermi_level_with_spin_orbit_per_eV_per_atom": 0.72, "dimensions_of_bonding": 3, "is_polar": false, "nearest_neighbours_Å": {"Ni–Ga": 2.4, "Au–Ga": 2.54, "La–Ga": 3.24}, "neighbours": {"La": "8 Ga at 3.24 Å, 6 Ni (4 at 3.24 and 2 at 3.35 Å) and 2 Au at 3.35 Å", "Ni1": "4 Ga at 2.54 Å, 4 Au at 3.01 Å and 4 La at 3.35 Å [distorted cuboctahedron]", "Ni2": "5 Ga (1 at 2.40 and 4 at 2.46 Å) and 4 La at 3.24 Å", "Au": "4 Ga at 2.54 Å, 4 Ni at 3.01 Å and 4 La at 3.35 Å [distorted cuboctahedron]", "Ga1 and Ga2": "4 Ni at 2.46 Å, 4 Ga at 3.01 Å and 4 La at 3.24 Å", "Ga3": "3 Ni (1 at 2.40 and 2 at 2.54 Å), 2 Au at 2.54 Å and 4 La at 3.24 Å"}, "shortest_distances_of_other_pairs_Å": {"Ni–Ni": 3.89}, "lowest_mixture_of_other_formulas": [{"formula": "LaNi2Ga3", "space_group": "Cmcm", "share_of_atoms": 0.487, "formation_energy_eV_per_atom": -0.612, "structure_is_by_analogy": true}, {"formula": "LaAuGa", "space_group": "Imm2", "share_of_atoms": 0.3, "formation_energy_eV_per_atom": -0.905, "structure_is_from": "Alexandria"}, {"formula": "LaNi4Ga", "space_group": "Cmmm", "share_of_atoms": 0.113, "formation_energy_eV_per_atom": -0.408, "structure_is_by_analogy": true}, {"formula": "Ni5Ga3", "space_group": "Cmmm", "share_of_atoms": 0.1, "formation_energy_eV_per_atom": -0.359, "structure_is_from": "the Materials Project"}], "energy_above_that_mixture_meV_per_atom": 59}, "notes_on_the_results": {"notes": ["No lower state came from starting with parallel or opposed spins."]}, "run_times": {"relaxation_and_ground_state": ["The learned potential PET-OMat, first guess at the structure, which DFT may not use (10 atoms): 12 s on 4 vCPUs (AMD EPYC).", "r²SCAN single point, 8 runs (10 atoms): from 12 s (196 k-points, light settings) to 40 s (196 k-points, spin-polarised, light settings) on 4 vCPUs (AMD EPYC), summing to 3.0 min.", "r²SCAN single point, 3 runs (20 atoms, spin-polarised, light settings): from 22 s (98 k-points) to 32 s (128 k-points) on 16 vCPUs (AMD EPYC), summing to 81 s.", "r²SCAN relaxation, 2 runs (10 atoms, 5 steps): 13 s (216 k-points) and 23 s (486 k-points) on 16 vCPUs (AMD EPYC).", "r²SCAN single point with band energies (10 atoms, 256 k-points, bands at 126 k-points): 11 s on 16 vCPUs (AMD EPYC).", "r²SCAN single point with density of states (10 atoms, 147 k-points, 1,176-point k-mesh for the density of states): 28 s on 4 vCPUs (AMD EPYC).", "r²SCAN+SOC single point with density of states (10 atoms, 147 k-points, 1,176-point k-mesh for the density of states): 44 s on 16 vCPUs (AMD EPYC).", "Together these used 60 vCPU-minutes."]}}